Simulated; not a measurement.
{"formula": "K2IrOs3O12", "space_group": "C2", "property": "relaxed structure and formation energy", "method": {"name": "r²SCAN", "program": "our DFT code", "known_error": "On oxides and halides in our tests, it missed measured formation enthalpies by 0.07 eV per atom and volumes by 1% on average. Its competing phases and elements may have used any of our builds. Put on one zero, their energies agreed within 0.13 meV per atom in nine of ten, but about one magnetic run in fifty ended in another state."}, "notes": ["A learned potential took the relaxation's first steps, and DFT finished it. No distortion of lower symmetry was looked for, except any that an order of spins or orbitals brings, so the crystal may be unstable against one.", "The values with spin–orbit coupling rest on a further run, with no atom moved and the spins started along c. All the others leave it out. In our tests on six compounds, our DFT code and VASP differed by 0.01 eV per atom on average in the coupling's effect on the formation energy.", "The hull is built from a list of measured and predicted phases of these elements, in the same method. Most of those were relaxed by a learned potential and then loosely by DFT, which in a few left the potential's cell as it was.", "In our tests the cohesive energies of 22 transition metals missed by 0.4 eV per atom on average, and a compound carries its elements' errors in proportion.", "The states at the Fermi level are averaged over about 0.1 eV.", "A label such as Os1 counts that element's sites, in the structure's order.", "The formation energy is relative to bcc K, fcc Ir, hcp Os and O₂ molecules.", "Our list of phases has no other structure of this formula, so none was compared.", "Without a U, r²SCAN can turn an insulating oxide or halide with moments into a metal.", "The magnetic orders were compared without spin–orbit coupling, which is strong on Os, and can change which is lowest.", "r²SCAN can give a metal moments that are too large, or that the real one lacks, and can choose the wrong order."], "values": {"formation_energy_eV_per_atom": -1.255, "energy_above_hull_meV_per_atom": 39, "cohesive_energy_eV_per_atom": 4.99, "band_gap_eV": 0.0, "states_at_fermi_level_per_eV_per_atom": 0.33, "unenhanced_sommerfeld_coefficient_mJ_per_K2_per_mol_of_atoms": 0.77, "density_g_per_cm3": 6.68, "volume_Å3_per_atom": 14.26, "magnetic_order": "antiferromagnetic", "kind_of_order_is_decided_in_this_method": true, "net_moment_μB_per_formula_unit": 0.0, "formation_energy_with_spin_orbit_eV_per_atom": -1.268, "band_gap_with_spin_orbit_eV": 0.0, "states_at_fermi_level_with_spin_orbit_per_eV_per_atom": 0.39, "dimensions_of_bonding": 3, "is_polar": true, "nearest_neighbours_Å": {"Os–O": 1.86, "Ir–O": 1.94, "K–O": 2.82}, "neighbours": {"K": "11 O at 2.82 to 3.49 Å [2 more O at 3.60 to 3.64 Å]", "Ir": "6 O (2 at 1.94, 2 at 1.96 and 2 at 1.97 Å) [IrO₆ octahedron, angles 86 to 95°]", "Os1 and Os2": "6 O at 1.86 to 1.93 Å [OsO₆ octahedron, angles 84 to 94°]", "O1 and O5": "1 Os at 1.86 to 1.87 Å, 1 Ir at 1.94 to 1.96 Å (Os–O–Ir 136 to 137°) and 2 K at 3.09 to 3.49 Å", "O2": "2 Os at 1.92 and 1.93 Å (136° apart) and 2 K at 2.84 and 3.34 Å", "O3": "2 Os at 1.88 and 1.90 Å (144° apart) and 2 K at 3.48 and 3.49 Å", "O4": "1 Os at 1.87 Å, 1 Ir at 1.97 Å (Os–O–Ir 135°) and 2 K at 2.82 and 3.40 Å", "O6": "2 Os at 1.89 and 1.93 Å (140° apart) and 1 K at 3.14 Å"}, "shortest_distances_of_other_pairs_Å": {"Ir–Os": 3.54, "Os–Os": 3.57, "K–Os": 3.89, "K–Ir": 3.91}, "lowest_mixture_of_other_formulas": [{"formula": "KOs2O6", "space_group": "P-1", "share_of_atoms": 0.5, "formation_energy_eV_per_atom": -1.335, "structure_is_from": "the Materials Project"}, {"formula": "KOsO4", "space_group": "I4_1/a", "share_of_atoms": 0.333, "formation_energy_eV_per_atom": -1.404, "structure_is_by_analogy": true}, {"formula": "IrO2", "space_group": "P4_2/mnm", "share_of_atoms": 0.167, "formation_energy_eV_per_atom": -0.949, "structure_is_from": "the Materials Project"}], "energy_above_that_mixture_meV_per_atom": 39}, "structure": {"cell": {"a": 12.228, "b": 7.186, "c": 7.1, "beta": 124.63}, "sites": [["K", "4c", 0.1241, 0, 0.3719], ["Ir", "2a", 0, 0.4519, 0], ["Os", "2b", 0, 0.4501, 0.5], ["Os", "4c", 0.2497, 0.7024, 0.0021], ["O", "4c", 0.0714, 0.4463, 0.3266], ["O", "4c", 0.1214, 0.2504, 0.6792], ["O", "4c", 0.1244, 0.6331, 0.6925], ["O", "4c", 0.1267, 0.2511, 0.0683], ["O", "4c", 0.129, 0.6459, 0.0738], ["O", "4c", 0.1854, 0.9497, 0.9348]], "relaxed_in": "r²SCAN", "before_relaxation": {"source": "a calculated one from the Alexandria database", "space_group": "R-3m", "cell": {"a": 7.256, "c": 17.497}, "sites": [["K", "6c", 0, 0, 0.3716], ["Ir", "3a", 0, 0, 0], ["Os", "9d", 0.5, 0, 0.5], ["O", "18h", 0.1266, 0.8734, 0.1865], ["O", "18h", 0.1324, 0.8676, 0.9388]]}}, "notes_on_the_results": {"notes": ["The crystal's relaxation began in space group R-3m with 18 atoms in the primitive cell, and didn't keep that symmetry.", "Through its 6 O, Ir shares corners with 6 Os. Through its 6 O, each Os shares corners with 2 Ir and 4 Os (Os–O–Os 136 to 144°). That count leaves out K.", "Against the structure on which the magnetic orders were first compared, the lowest one's relaxation shifts atoms by up to 0.34 Å."]}, "run_times": {"relaxation_and_ground_state": ["The learned potential PET-MAD, first guess at the structure, which DFT may not use (18 atoms): 14 s on 4 vCPUs (Intel Xeon).", "Our DFT code, r²SCAN single point, 5 runs (18 atoms): from 7 s (4×4×4 k-mesh, light settings) to 21 s (50 k-points, spin-polarised) on 4 vCPUs (Intel Xeon), summing to 77 s.", "Our DFT code, r²SCAN single point, 9 runs: from 10 s (18 atoms, 4×4×4 k-mesh, spin-polarised, light settings) to 2.1 min (36 atoms, 216 k-points, spin-polarised) on 16 vCPUs (Intel Xeon), summing to 4.8 min.", "Our DFT code, r²SCAN relaxation, 4 runs: from 15 s (18 atoms, 196 k-points, 5 steps) to 2.3 min (36 atoms, 72 k-points, spin-polarised, 12 steps) on 16 vCPUs (Intel Xeon), summing to 3.3 min.", "Our DFT code, r²SCAN single point with band energies (36 atoms, 216 k-points, bands at 160 k-points, spin-polarised): 6.4 min on 16 vCPUs (Intel Xeon).", "Our DFT code, r²SCAN single point with density of states (36 atoms, 32 k-points, 256-point k-mesh for the density of states, spin-polarised): 2.1 min on 16 vCPUs (Intel Xeon).", "Our DFT code, r²SCAN+SOC single point with density of states (36 atoms, 32 k-points, 256-point k-mesh for the density of states): 4.3 min on 16 vCPUs (Intel Xeon).", "Together these used 5.7 vCPU-hours."]}}